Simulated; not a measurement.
{"material": "TiN(001) on TaN-ended Ta₂N(11−21) (ε-Fe₂N structure)", "family": "metal films on conducting carbides and nitrides", "design": {"metal": "TiN(001)", "substrate": "Ta2N(11-21):TaN"}, "interface": "TiN(001) on TaN-ended Ta₂N(11−21) (ε-Fe₂N structure)", "metal_structure": "rock salt", "model": "A clean film on a clean face, at 0 K. It is strained to a common cell with at least six of its atoms to a layer, and never to a smaller one or a multiple of that, even where the two lattices match, so it usually meets the face at many different sites. The work of adhesion is the work to part them, or twice the metal's surface energy if that is less. The contact angle follows from it by the Young–Dupré equation.", "method": "r²SCAN+rVV10 with PAW at 450 eV, in the DFT code. The learned potential PET-MAD searched for the face's reconstruction and the film's placing, and DFT relaxed the lowest that it found, with the ceramic's lower half held and the film's outer layers rigid. There is no dipole correction. Each material's crystal and surface energy, and an insulator's band edges, were calculated once beforehand, and aren't among this design's timed runs.", "check_against_measurements": {"summary": "The work of adhesion was compared with published wetting, mostly read at second hand (Samsonov 1980, Xiao 1996, Nicholas 1998, Frage 2002, and others). Nearly all is of liquid drops, whose works were divided by 0.78, the median ratio of the liquids' measured tensions to the calculated surface energies. Only six pairs on these crystals were scored, too few for a verdict. Changes between Ag, Cu, Co and Ni on TiN were 0.89 J/m² off, against 1.68 for predicting none. The one change of substrate was 2.7 J/m² off, against a single doubtful angle for Co on ZrN, so the least change is supported only for a change of metal. On TiN and TiC, Ag, Cu, Co and Sn came out 0.5 to 1.2 J/m² too high. Pairs that reacted in the laboratory or were disputed were left out, though some are allowed here, such as Co on TiC. The angle was not scored, and the height is unchecked. Those six are all on the rock salt structure. Two that were found later, Cu on Mo₂C and Ag on Ti₂SnC, were missed by 0.1 and 0.2 J/m². The second was calculated to wet fully, so its value is just twice silver's surface energy. The other structures are unchecked, as are films of Sb, Bi and compounds.", "properties": {"work of adhesion": {"bar": "missed, with an error in a change of 1.30 J/m² where at most 0.45 was allowed, on 4 independent changes where 8 were needed", "least_change_taken_as_resolved": "1.5 J/m²"}}}, "warnings": ["This face's ending names its highest atoms, or an ionic crystal's highest cation, which needn't make up its whole outer plane.", "The film is perfectly ordered, and none of its elements is let gather at a face. Its contact angle is only formal."], "work_of_adhesion_J_per_m2": 3.39, "work_to_part_J_per_m2": 3.39, "work_to_part_before_sides_relax_J_per_m2": 4.52, "work_to_part_by_PET_MAD_J_per_m2": 2.86, "given_back_as_sides_relax_J_per_m2": {"film": 0.38, "ceramic": 0.75}, "contact_angle_degrees": 26, "metal_surface_energy_J_per_m2": 1.78, "ceramic_surface_energy_mean_of_both_faces_J_per_m2": 2.89, "first_layer_above_highest_ceramic_atom_angstrom": 2.07, "first_layer_to_nearest_ceramic_atom": {"N–Ta": {"least_angstrom": 2.14, "mean_angstrom": 2.24, "film_atoms": 12, "film_atoms_near_the_least": 12, "near_means_within_angstrom": 0.35}, "N–N": {"least_angstrom": 2.79, "mean_angstrom": 2.98, "film_atoms": 12, "film_atoms_near_the_least": 8, "near_means_within_angstrom": 0.35}, "Ti–Ta": {"least_angstrom": 2.76, "mean_angstrom": 2.84, "film_atoms": 12, "film_atoms_near_the_least": 12, "near_means_within_angstrom": 0.35}, "Ti–N": {"least_angstrom": 2.12, "mean_angstrom": 3.1, "film_atoms": 12, "film_atoms_near_the_least": 4, "near_means_within_angstrom": 0.35}}, "in_the_top_angstrom_of_a_cell_of_the_bare_face": "2 N and 6 Ta", "area_angstrom2": 102.1, "film_principal_strains": [0.0201, -0.0655], "angle_as_laid_between_film_shortest_in_plane_bond_and_face_shortest_repeat_degrees": 8.2, "k_mesh": [3, 2, 1], "crystals": ["Ta₂N is indexed in P-31m, with a = 5.279 Å, c = 4.921 Å, as DFT relaxed it. It started from the Materials Project's entry mp-1079438, which PET-MAD relaxed first."], "structure_relaxed_by_PET_MAD": {"cell_angstrom": [[5.792, 7.075, 0.0], [-8.641, 7.075, 0.0], [0.0, 0.0, 27.568]], "elements": ["Ta", "Ta", "Ta", "Ta", "Ta", "Ta", "N", "N", "Ta", "Ta", "Ta", "Ta", "Ta", "Ta", "N", "N", "N", "N", "Ta", "Ta", "Ta", "Ta", "Ta", "Ta", "N", "N", "Ta", "Ta", "Ta", "Ta", "Ta", "Ta", "N", "N", "N", "N", "Ta", "Ta", "Ta", "Ta", "Ta", "Ta", "N", "N", "Ta", "Ta", "Ta", "Ta", "Ta", "Ta", "N", "N", "N", "N", "Ta", "Ta", "Ta", "Ta", "Ta", "Ta", "N", "N", "Ta", "Ta", "Ta", "Ta", "Ta", "Ta", "N", "N", "N", "N", "Ti", "Ti", "Ti", "Ti", "Ti", "Ti", "Ti", "Ti", "Ti", "Ti", "Ti", "Ti", "N", "N", "N", "N", "N", "N", "N", "N", "N", "N", "N", "N", "Ti", "Ti", "Ti", "Ti", "Ti", "Ti", "Ti", "Ti", "Ti", "Ti", "Ti", "Ti", "N", "N", "N", "N", "N", "N", "N", "N", "N", "N", "N", "N", "Ti", "Ti", "Ti", "Ti", "Ti", "Ti", "Ti", "Ti", "Ti", "Ti", "Ti", "Ti", "N", "N", "N", "N", "N", "N", "N", "N", "N", "N", "N", "N", "Ti", "Ti", "Ti", "Ti", "Ti", "Ti", "Ti", "Ti", "Ti", "Ti", "Ti", "Ti", "N", "N", "N", "N", "N", "N", "N", "N", "N", "N", "N", "N"], "positions_angstrom": [[-3.73, 2.527, 13.609], [-4.808, 10.336, 13.472], [0.048, 7.432, 13.501], [-6.548, 7.908, 13.598], [-1.893, 4.982, 13.486], [-2.797, 12.662, 13.493], [-0.703, 12.831, 13.462], [0.202, 5.286, 13.466], [-0.509, 10.676, 13.33], [0.531, 3.16, 13.316], [-4.392, 6.094, 13.446], [2.352, 5.601, 13.408], [-1.523, 0.76, 13.406], [-2.539, 8.392, 13.377], [-1.623, 2.908, 13.456], [-2.662, 10.552, 13.475], [0.657, 9.158, 12.211], [-6.419, 9.401, 12.211], [-0.935, 12.812, 11.31], [0.232, 5.559, 11.318], [-1.691, 3.217, 11.232], [-2.9, 10.472, 11.291], [2.209, 7.903, 11.282], [-4.895, 8.157, 11.248], [4.315, 8.158, 11.165], [-2.822, 8.306, 11.144], [-2.665, 6.155, 10.939], [4.566, 6.049, 10.96], [-0.763, 8.484, 10.885], [0.633, 1.35, 10.976], [1.252, 10.831, 10.906], [2.544, 3.832, 10.872], [0.732, 7.23, 9.924], [-6.429, 7.32, 9.927], [-1.209, 4.867, 9.91], [-2.544, 12.02, 9.913], [-1.609, 1.317, 8.951], [-3.033, 8.392, 8.951], [-4.964, 6.033, 8.95], [2.253, 6.033, 8.95], [-1.102, 10.75, 8.95], [0.323, 3.676, 8.95], [1.012, 10.988, 8.749], [2.437, 3.913, 8.749], [1.205, 8.873, 8.577], [-6.012, 8.873, 8.577], [-2.651, 4.19, 8.512], [-4.076, 11.264, 8.512], [-7.961, 6.535, 8.568], [-0.744, 6.535, 8.568], [-0.984, 2.823, 5.509], [-2.408, 9.898, 5.509], [2.747, 7.588, 7.636], [-4.47, 7.588, 7.636], [-4.964, 4.109, 6.603], [2.252, 4.109, 6.603], [-1.09, 8.774, 6.528], [0.334, 1.699, 6.528], [-3.001, 6.408, 6.634], [4.216, 6.408, 6.634], [-8.105, 6.657, 6.272], [-0.888, 6.657, 6.272], [-2.051, 11.605, 6.443], [-0.627, 4.531, 6.443], [-5.987, 6.898, 6.319], [1.23, 6.898, 6.319], [-2.623, 2.221, 6.433], [-4.047, 9.295, 6.433], [-4.52, 5.732, 5.5], [2.696, 5.732, 5.5], [1.003, 9.068, 6.25], [-6.213, 9.068, 6.25], [3.596, 13.786, 15.674], [5.901, 12.13, 15.613], [7.959, 10.231, 15.701], [1.392, 15.446, 15.667], [1.716, 11.427, 15.724], [3.978, 9.746, 15.648], [6.023, 7.88, 15.714], [-0.525, 13.073, 15.644], [5.586, 16.149, 15.715], [7.822, 14.483, 15.681], [9.884, 12.644, 15.676], [3.318, 17.781, 15.619], [5.719, 14.132, 15.682], [7.886, 12.384, 15.66], [9.96, 10.494, 15.67], [3.46, 15.79, 15.657], [3.824, 11.771, 15.699], [5.967, 10.025, 15.65], [8.025, 8.103, 15.724], [1.53, 13.421, 15.678], [1.894, 9.425, 15.733], [4.039, 7.667, 15.681], [6.108, 5.744, 15.705], [-0.399, 11.066, 15.658], [3.504, 15.824, 17.827], [5.696, 14.097, 17.827], [7.863, 12.333, 17.83], [9.989, 10.526, 17.826], [1.58, 13.473, 17.823], [3.774, 11.745, 17.835], [5.936, 9.973, 17.841], [8.062, 8.162, 17.82], [-0.354, 11.106, 17.845], [1.843, 9.379, 17.824], [4.0, 7.612, 17.821], [6.124, 5.801, 17.838], [3.64, 13.783, 17.807], [5.822, 12.037, 17.772], [7.963, 10.248, 17.809], [1.464, 15.534, 17.8], [1.712, 11.426, 17.822], [3.895, 9.68, 17.79], [6.032, 7.886, 17.818], [-0.468, 13.166, 17.788], [5.57, 16.139, 17.815], [7.746, 14.392, 17.805], [9.892, 12.604, 17.808], [3.393, 17.885, 17.774], [3.642, 13.784, 19.956], [5.802, 12.015, 19.956], [7.962, 10.246, 19.956], [1.481, 15.552, 19.956], [1.711, 11.425, 19.956], [3.871, 9.657, 19.956], [6.032, 7.888, 19.956], [-0.449, 13.194, 19.956], [5.572, 16.142, 19.956], [7.733, 14.373, 19.956], [9.893, 12.604, 19.956], [3.412, 17.91, 19.956], [5.687, 14.078, 19.956], [7.847, 12.31, 19.956], [10.008, 10.541, 19.956], [3.527, 15.847, 19.956], [3.756, 11.72, 19.956], [5.917, 9.951, 19.956], [8.077, 8.183, 19.956], [1.596, 13.489, 19.956], [1.826, 9.362, 19.956], [3.986, 7.593, 19.956], [6.146, 5.824, 19.956], [-0.335, 11.13, 19.956], [3.527, 15.847, 22.068], [5.687, 14.078, 22.068], [7.848, 12.31, 22.068], [10.008, 10.541, 22.068], [1.596, 13.489, 22.068], [3.756, 11.72, 22.068], [5.917, 9.951, 22.068], [8.077, 8.183, 22.068], [-0.335, 11.13, 22.068], [1.826, 9.362, 22.068], [3.986, 7.593, 22.068], [6.146, 5.824, 22.068], [3.642, 13.784, 22.068], [5.802, 12.015, 22.068], [7.962, 10.246, 22.068], [1.481, 15.552, 22.068], [1.711, 11.425, 22.068], [3.871, 9.657, 22.068], [6.032, 7.888, 22.068], [-0.449, 13.194, 22.068], [5.572, 16.142, 22.068], [7.733, 14.373, 22.068], [9.893, 12.604, 22.068], [3.412, 17.91, 22.068]]}, "structure_relaxed_by_DFT": {"cell_angstrom": [[5.792, 7.075, 0.0], [-8.641, 7.075, 0.0], [0.0, 0.0, 27.568]], "elements": ["Ta", "Ta", "Ta", "Ta", "Ta", "Ta", "N", "N", "Ta", "Ta", "Ta", "Ta", "Ta", "Ta", "N", "N", "N", "N", "Ta", "Ta", "Ta", "Ta", "Ta", "Ta", "N", "N", "Ta", "Ta", "Ta", "Ta", "Ta", "Ta", "N", "N", "N", "N", "Ta", "Ta", "Ta", "Ta", "Ta", "Ta", "N", "N", "Ta", "Ta", "Ta", "Ta", "Ta", "Ta", "N", "N", "N", "N", "Ta", "Ta", "Ta", "Ta", "Ta", "Ta", "N", "N", "Ta", "Ta", "Ta", "Ta", "Ta", "Ta", "N", "N", "N", "N", "Ti", "Ti", "Ti", "Ti", "Ti", "Ti", "Ti", "Ti", "Ti", "Ti", "Ti", "Ti", "N", "N", "N", "N", "N", "N", "N", "N", "N", "N", "N", "N", "Ti", "Ti", "Ti", "Ti", "Ti", "Ti", "Ti", "Ti", "Ti", "Ti", "Ti", "Ti", "N", "N", "N", "N", "N", "N", "N", "N", "N", "N", "N", "N", "Ti", "Ti", "Ti", "Ti", "Ti", "Ti", "Ti", "Ti", "Ti", "Ti", "Ti", "Ti", "N", "N", "N", "N", "N", "N", "N", "N", "N", "N", "N", "N", "Ti", "Ti", "Ti", "Ti", "Ti", "Ti", "Ti", "Ti", "Ti", "Ti", "Ti", "Ti", "N", "N", "N", "N", "N", "N", "N", "N", "N", "N", "N", "N"], "positions_angstrom": [[-3.716, 2.509, 13.582], [-4.805, 10.356, 13.463], [0.035, 7.411, 13.502], [-6.558, 7.912, 13.584], [-1.94, 4.979, 13.445], [-2.782, 12.669, 13.471], [-0.693, 12.794, 13.45], [0.174, 5.282, 13.47], [-0.526, 10.652, 13.265], [0.508, 3.161, 13.284], [-4.392, 6.156, 13.44], [2.328, 5.587, 13.41], [-1.532, 0.727, 13.382], [-2.53, 8.398, 13.388], [-1.598, 2.885, 13.446], [-2.666, 10.539, 13.465], [0.672, 9.128, 12.207], [-6.433, 9.391, 12.202], [-0.898, 12.798, 11.299], [0.216, 5.541, 11.313], [-1.701, 3.203, 11.22], [-2.884, 10.489, 11.287], [2.209, 7.846, 11.281], [-4.893, 8.184, 11.231], [4.328, 8.164, 11.158], [-2.817, 8.315, 11.152], [-2.706, 6.157, 10.905], [4.586, 6.049, 10.951], [-0.758, 8.479, 10.89], [0.643, 1.353, 10.958], [1.283, 10.78, 10.89], [2.556, 3.835, 10.879], [0.714, 7.221, 9.931], [-6.433, 7.317, 9.921], [-1.206, 4.891, 9.9], [-2.513, 12.037, 9.925], [-1.609, 1.317, 8.951], [-3.033, 8.392, 8.951], [-4.964, 6.033, 8.95], [2.253, 6.033, 8.95], [-1.102, 10.75, 8.95], [0.323, 3.676, 8.95], [1.012, 10.988, 8.749], [2.437, 3.913, 8.749], [1.205, 8.873, 8.577], [-6.012, 8.873, 8.577], [-2.651, 4.19, 8.512], [-4.076, 11.264, 8.512], [-7.961, 6.535, 8.568], [-0.744, 6.535, 8.568], [-0.984, 2.823, 5.509], [-2.408, 9.898, 5.509], [2.747, 7.588, 7.636], [-4.47, 7.588, 7.636], [-4.964, 4.109, 6.603], [2.252, 4.109, 6.603], [-1.09, 8.774, 6.528], [0.334, 1.699, 6.528], [-3.001, 6.408, 6.634], [4.216, 6.408, 6.634], [-8.105, 6.657, 6.272], [-0.888, 6.657, 6.272], [-2.051, 11.605, 6.443], [-0.627, 4.531, 6.443], [-5.987, 6.898, 6.319], [1.23, 6.898, 6.319], [-2.623, 2.221, 6.433], [-4.047, 9.295, 6.433], [-4.52, 5.732, 5.5], [2.696, 5.732, 5.5], [1.003, 9.068, 6.25], [-6.213, 9.068, 6.25], [3.595, 13.783, 15.642], [5.885, 12.127, 15.578], [7.953, 10.226, 15.681], [1.394, 15.445, 15.64], [1.712, 11.42, 15.687], [3.988, 9.75, 15.643], [6.019, 7.876, 15.695], [-0.54, 13.054, 15.639], [5.586, 16.151, 15.689], [7.827, 14.488, 15.637], [9.88, 12.635, 15.635], [3.316, 17.786, 15.583], [5.716, 14.138, 15.665], [7.881, 12.378, 15.615], [9.947, 10.489, 15.651], [3.46, 15.785, 15.63], [3.813, 11.772, 15.666], [5.969, 10.032, 15.607], [8.017, 8.1, 15.707], [1.517, 13.417, 15.644], [1.894, 9.43, 15.714], [4.042, 7.674, 15.653], [6.098, 5.744, 15.682], [-0.404, 11.055, 15.609], [3.499, 15.819, 17.755], [5.698, 14.098, 17.768], [7.861, 12.336, 17.758], [9.984, 10.518, 17.766], [1.568, 13.465, 17.762], [3.779, 11.751, 17.77], [5.939, 9.976, 17.78], [8.058, 8.148, 17.764], [-0.358, 11.095, 17.791], [1.852, 9.377, 17.765], [3.999, 7.613, 17.775], [6.114, 5.784, 17.782], [3.634, 13.781, 17.781], [5.817, 12.034, 17.758], [7.96, 10.245, 17.786], [1.461, 15.531, 17.765], [1.71, 11.423, 17.782], [3.894, 9.678, 17.778], [6.028, 7.88, 17.783], [-0.475, 13.158, 17.775], [5.569, 16.136, 17.79], [7.744, 14.39, 17.768], [9.887, 12.601, 17.776], [3.39, 17.88, 17.76], [3.639, 13.778, 19.919], [5.799, 12.01, 19.919], [7.959, 10.241, 19.919], [1.479, 15.547, 19.919], [1.708, 11.42, 19.919], [3.868, 9.652, 19.919], [6.029, 7.883, 19.919], [-0.452, 13.189, 19.919], [5.57, 16.137, 19.919], [7.73, 14.368, 19.919], [9.89, 12.599, 19.919], [3.409, 17.905, 19.919], [5.684, 14.073, 19.919], [7.845, 12.305, 19.919], [10.005, 10.536, 19.919], [3.524, 15.842, 19.919], [3.754, 11.715, 19.919], [5.914, 9.946, 19.919], [8.074, 8.178, 19.919], [1.593, 13.484, 19.919], [1.823, 9.357, 19.919], [3.983, 7.588, 19.919], [6.143, 5.82, 19.919], [-0.337, 11.126, 19.919], [3.524, 15.842, 22.032], [5.684, 14.073, 22.032], [7.845, 12.305, 22.032], [10.005, 10.536, 22.032], [1.593, 13.484, 22.032], [3.754, 11.715, 22.032], [5.914, 9.946, 22.032], [8.074, 8.178, 22.032], [-0.337, 11.126, 22.032], [1.823, 9.357, 22.032], [3.983, 7.588, 22.032], [6.144, 5.819, 22.032], [3.639, 13.778, 22.032], [5.799, 12.01, 22.032], [7.959, 10.241, 22.032], [1.479, 15.547, 22.032], [1.708, 11.42, 22.032], [3.868, 9.652, 22.032], [6.029, 7.883, 22.032], [-0.452, 13.189, 22.032], [5.57, 16.137, 22.032], [7.73, 14.368, 22.032], [9.89, 12.599, 22.032], [3.409, 17.905, 22.032]]}, "run_times": ["search of a film's placings with PET-MAD (168 atoms): 63 s on 16 vCPUs (Intel Xeon).", "r²SCAN+rVV10 relaxation of a slab, 5 runs (72 to 168 atoms): 39 to 842 s each on 16 vCPUs (AMD EPYC, Intel Xeon)."]}